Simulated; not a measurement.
{"formula": "AlOCl", "space_group": "Pmmn", "property": "relaxed structure and ground state", "method": {"name": "vdW-DF2", "program": "VASP 6.6.1", "in_general": "The crystal is relaxed with density functional theory in VASP, a plane-wave PAW code, using vdW-DF2, a nonlocal van der Waals functional, with spin. DFT starts from a learned potential's guess (PET-MAD or PET-OMat) where that lies near the starting structure, and from the starting structure too where the guess goes far. A few collinear magnetic orders are tried wherever a moment survives, and the relaxation keeps the starting symmetry unless such an order lowers it. All this is at 0 K, for perfectly ordered crystals, without zero-point energy, spin–orbit coupling or a Hubbard U. VASP gives the energies, forces and stresses, and our own optimiser moves the atoms and the cell, with the stress corrected for the finite cutoff."}, "structure": {"origin_choice": 2, "cell": {"a": 3.235, "b": 3.655, "c": 7.998}, "sites": [["Al", "2a", 0.25, 0.25, 0.1071], ["O", "2b", 0.25, 0.75, 0.0482], ["Cl", "2b", 0.25, 0.75, 0.6809]], "relaxed_in": "vdW-DF2", "starting_structure": "a calculated one from the Materials Project", "before_relaxation": {"space_group": "Pmmn", "origin_choice": 2, "cell": {"a": 3.141, "b": 3.619, "c": 7.926}, "sites": [["Al", "2a", 0.25, 0.25, 0.1036], ["O", "2b", 0.25, 0.75, 0.0486], ["Cl", "2b", 0.25, 0.75, 0.6856]]}}, "values": {"volume_Å3_per_atom": 15.76, "density_g_per_cm3": 2.75, "formation_energy_eV_per_atom": -2.657, "band_gap_eV": 5.22, "least_direct_gap_eV": 5.47, "magnetic_order": "none"}, "notes_on_the_results": {"notes": ["Relaxed AlOCl: space group Pmmn, 6 atoms in the primitive cell, 15.76 Å³ per atom, 2.75 g/cm³", "Neighbours: Al has 4 O (2 at 1.89 and 2 at 2.04 Å) and 2 Cl at 2.34 Å [AlO₄Cl₂ octahedron, angles 81 to 105°]. O has 4 Al (2 at 1.89 and 2 at 2.04 Å). Cl has 2 Al at 2.34 Å (87° apart). The shortest Al–Al distance is 2.98 Å.", "The strongest bonds, judged by their lengths, form layers, and the shortest contact between those is Cl–Cl at 3.79 Å.", "Formation energy: −2.657 eV per atom, from fcc Al (space group Fm-3m), O₂ molecules and Cl₂ molecules.", "Magnetism: no moments survive from a start with parallel spins.", "Band gap (vdW-DF2): 5.22 eV, indirect, from a point near k = (0.42, 0, 0.48) to Γ. The least direct gap is 5.47 eV, at Γ. Here k is in the reciprocal axes of the conventional cell."]}, "run_times": {"this_calculation": ["VASP, vdW-DF2 single point (6 atoms, 48 k-points, spin-polarised, light settings): 24 s on 16 vCPUs (AMD EPYC).", "The learned potential PET-OMat, finite-difference Hessian to precondition DFT's relaxation, 2 runs (6 atoms): 8 to 14 s each on 4 vCPUs.", "VASP, vdW-DF2 relaxation, 2 runs (6 atoms): 49 s (210 k-points, 3 steps) and 71 s (48 k-points, 6 steps) on 16 vCPUs (AMD EPYC).", "VASP, vdW-DF2 single point with band energies (6 atoms, 100 k-points, bands at 170 k-points): 47 s on 16 vCPUs (AMD EPYC).", "Together these used 52 vCPU-minutes."]}}